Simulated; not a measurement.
{"formula": "Sr5Rh", "space_group": "Pnma", "property": "relaxed structure and formation energy", "method": {"name": "r²SCAN", "program": "dft", "known_error": "On alloys and other crystals with few anions or none in our tests, it missed measured formation enthalpies by 0.05 eV per atom and volumes by 1.5% on average. Its competing phases and elements may have used any of our builds. Put on one zero, their energies agreed within 0.13 meV per atom in nine of ten, but about one magnetic run in fifty ended in another state."}, "notes": ["A learned potential took the relaxation's first steps, and DFT finished it. No distortion of lower symmetry was looked for, except any that an order of spins or orbitals brings, so the crystal may be unstable against one.", "The hull is built from a list of measured and predicted phases of these elements, in the same method. Most of those were relaxed by a learned potential and then loosely by DFT, which in a few left the potential's cell as it was.", "In our tests the cohesive energies of 22 transition metals missed by 0.4 eV per atom on average, and a compound carries its elements' errors in proportion.", "The states at the Fermi level are averaged over about 0.1 eV.", "A label such as Sr1 counts that element's sites, in the structure's order.", "The formation energy is relative to fcc Sr (ferromagnetic in r²SCAN, unlike the real metal; the moments lower that metal by about 8 meV per Sr atom) and fcc Rh.", "Our list of phases has no other structure of this formula, so none was compared."], "caution": "Some of these results are doubtful; see the notes after them.", "structure": {"cell": {"a": 8.064, "b": 17.644, "c": 7.329}, "sites": [["Sr", "4c", 0.081, 0.25, 0.1691], ["Sr", "8d", 0.0349, 0.6496, 0.3158], ["Sr", "8d", 0.1963, 0.5631, 0.8533], ["Rh", "4c", 0.2563, 0.25, 0.5342]], "relaxed_in": "r²SCAN", "before_relaxation": {"source": "a guess, made by putting other elements into another crystal's structure, and relaxing or resizing it with learned potentials", "space_group": "Pnma", "cell": {"a": 8.003, "b": 17.67, "c": 7.215}, "sites": [["Sr", "4c", 0.0827, 0.25, 0.1637], ["Sr", "8d", 0.0388, 0.6493, 0.3169], ["Sr", "8d", 0.199, 0.5617, 0.8478], ["Rh", "4c", 0.2519, 0.25, 0.5399]]}}, "values": {"formation_energy_eV_per_atom": -0.126, "energy_above_hull_meV_per_atom": 31, "cohesive_energy_eV_per_atom": 2.53, "band_gap_eV": 0.0, "states_at_fermi_level_per_eV_per_atom": 0.67, "unenhanced_sommerfeld_coefficient_mJ_per_K2_per_mol_of_atoms": 1.58, "density_g_per_cm3": 3.45, "volume_Å3_per_atom": 43.45, "magnetic_order": "ferromagnetic", "kind_of_order_is_decided_in_this_method": true, "net_moment_μB_per_formula_unit": 0.23, "dimensions_of_bonding": 3, "is_polar": false, "nearest_neighbours_Å": {"Sr–Rh": 3.01}, "neighbours": {"Sr1": "2 Rh at 3.01 and 3.03 Å (147° apart) and 6 Sr (4 at 3.99 and 2 at 4.08 Å)", "Sr2": "2 Rh at 3.14 and 3.20 Å (108° apart) and 11 Sr at 3.54 to 4.42 Å", "Sr3": "1 Rh at 3.57 Å and 12 Sr at 3.94 to 4.43 Å", "Rh": "8 Sr at 3.01 to 3.57 Å"}, "lowest_mixture_of_other_formulas": [{"formula": "Sr6Rh", "space_group": "Pnma", "share_of_atoms": 0.583, "formation_energy_eV_per_atom": -0.149, "structure_is_from": "Alexandria"}, {"formula": "Sr4Rh", "space_group": "Cmce", "share_of_atoms": 0.417, "formation_energy_eV_per_atom": -0.169, "structure_is_from": "OQMD"}], "energy_above_that_mixture_meV_per_atom": 31}, "notes_on_the_results": {"notes": ["The relaxed crystal is itself among the listed phases, one built by analogy with a form of Ca₅Rh.", "DFT often gives a metal weak moments that the real one lacks, so this one's may not be real."]}, "run_times": {"relaxation_and_ground_state": ["The learned potential PET-MAD, first guess at the structure, which DFT may not use (24 atoms): 17 s on 4 vCPUs (AMD EPYC).", "r²SCAN single point, 2 runs (24 atoms): 48 s (32 k-points, light settings) and 3.6 min (12 k-points, spin-polarised) on 4 vCPUs (Intel Xeon).", "r²SCAN single point, 8 runs (spin-polarised, light settings): from 33 s to 5.1 min (both of those: 24 atoms, 32 k-points) on 16 vCPUs (Intel Xeon), summing to 20 min.", "r²SCAN relaxation, 5 runs (24 atoms): from 43 s (100 k-points, 2 steps) to 9.1 min (48 k-points, spin-polarised, 5 steps) on 16 vCPUs (Intel Xeon), summing to 19 min.", "r²SCAN single point with band energies (24 atoms, 100 k-points, bands at 78 k-points, spin-polarised): 11 min on 16 vCPUs (Intel Xeon).", "Together these used 14 vCPU-hours."]}}